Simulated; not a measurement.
{"material": "amorphous Si₈₈H₁₂ at 2.258 g/cm³", "nominal_atomic_percent": {"H": 12.0, "Si": 88.0}, "how_its_cells_were_made": "Learned potentials (NEPs) cooled 6 melts of about 109 atoms (starting temperature 2000 to 2400 K) at 4.6 to 21 K/ps, at the stated density. Of several coolings of each, the amorphous one of lowest energy was annealed by the learned potential PET-MAD. The amorphous ones were 6 from NEP89. VASP, in r²SCAN+rVV10 without spin, then relaxed each glass's atoms at 0 K. Springs hindered gas molecules from forming while it was hot. The density is an input. So fast a quench leaves far more dangling bonds than a real film has, and the composition may really crystallise or unmix.", "cell": "Number 1 of 6. One cell's values scatter about the glass's.", "atoms_in_the_cell": {"H": 14, "Si": 98}, "structure": {"method": "A learned potential's quench, last relaxed in r²SCAN+rVV10 by our DFT code.", "cubic_cell_side_angstrom": 12.671, "positions_angstrom": {"H": [[8.08, 4.9, 2.14], [6.48, 6.53, 2.57], [8.1, 8.28, 6.97], [8.17, 6.18, 7.71], [7.74, 6.9, 4.21], [12.4, 0.4, 3.71], [10.73, 7.93, 3.93], [8.84, 5.08, 5.57], [9.83, 6.01, 3.57], [6.66, 6.36, 6.62], [9.04, 6.31, 1.2], [11.71, 5.23, 2.04], [7.21, 4.32, 6.28], [3.6, 6.12, 4.95]], "Si": [[8.15, 12.01, 8.41], [11.21, 9.25, 3.42], [3.18, 4.68, 4.83], [5.08, 10.81, 6.26], [12.27, 2.99, 6.86], [10.07, 0.27, 12.27], [0.57, 0.95, 6.17], [7.65, 2.71, 0.19], [10.1, 5.58, 4.97], [0.53, 5.43, 2.09], [6.51, 11.44, 2.76], [1.87, 8.42, 4.37], [11.12, 2.34, 12.05], [1.4, 3.99, 11.79], [5.16, 3.47, 10.15], [8.24, 3.43, 2.38], [3.39, 2.72, 8.7], [4.3, 4.06, 2.89], [10.76, 9.23, 6.62], [4.26, 1.28, 0.6], [0.31, 4.52, 8.47], [6.32, 8.76, 0.18], [3.45, 0.53, 7.99], [8.33, 6.98, 10.84], [6.31, 3.24, 6.79], [11.41, 7.39, 12.14], [1.14, 11.14, 1.82], [12.4, 2.78, 10.11], [9.0, 5.87, 8.89], [0.58, 8.96, 2.45], [5.38, 7.1, 1.73], [11.61, 3.83, 4.81], [1.46, 11.77, 7.75], [4.21, 0.32, 5.81], [11.75, 11.44, 11.43], [5.39, 8.72, 5.17], [7.61, 9.47, 2.18], [6.25, 3.07, 3.5], [4.0, 6.09, 7.94], [10.71, 2.36, 8.47], [6.78, 0.57, 9.78], [10.66, 9.57, 8.89], [0.91, 5.01, 4.34], [2.99, 0.43, 11.45], [8.33, 9.9, 9.32], [9.01, 3.64, 9.46], [4.72, 10.47, 0.27], [6.33, 8.67, 8.92], [5.68, 7.39, 7.05], [4.48, 5.15, 0.83], [2.92, 9.95, 11.48], [7.49, 8.36, 4.2], [3.02, 2.17, 2.46], [4.03, 8.29, 3.39], [4.68, 10.27, 8.53], [6.02, 12.37, 0.67], [10.02, 12.28, 1.88], [9.58, 6.01, 12.51], [9.68, 0.64, 3.93], [1.74, 6.37, 7.91], [10.29, 0.15, 7.93], [11.9, 11.56, 9.05], [6.96, 2.72, 8.98], [3.02, 5.65, 11.78], [6.08, 7.34, 10.84], [11.12, 12.66, 5.69], [1.61, 10.48, 5.52], [11.95, 10.55, 5.2], [2.39, 1.05, 4.5], [9.81, 10.01, 1.8], [10.38, 2.71, 3.14], [12.02, 2.19, 1.48], [1.92, 2.23, 10.38], [2.18, 7.77, 11.75], [1.37, 11.52, 12.23], [0.86, 6.84, 5.76], [1.34, 8.0, 9.53], [11.28, 7.04, 6.3], [7.56, 12.63, 4.54], [4.33, 10.52, 2.66], [11.23, 6.07, 8.4], [12.23, 0.03, 2.27], [0.65, 7.36, 0.78], [2.48, 9.99, 9.14], [8.57, 9.3, 5.98], [7.38, 11.25, 6.37], [11.75, 7.78, 9.86], [1.31, 3.37, 1.34], [8.43, 9.26, 11.51], [2.5, 11.6, 3.63], [6.07, 1.57, 5.2], [4.63, 12.28, 9.77], [9.38, 3.82, 11.79], [10.58, 9.55, 12.35], [7.74, 0.52, 11.94], [5.39, 3.21, 12.48], [4.09, 4.03, 6.91], [4.62, 5.69, 10.13]]}}, "density": {"method": "It's an input.", "g_per_cm3": 2.26}, "pressure": {"method": "The static pressure at that density, in r²SCAN+rVV10 by our DFT code.", "known_error": "It was within 1.5 GPa of VASP's in 19 films. It depends on the quench, and isn't a prediction of a deposited film's stress.", "gpa": 2.9}, "thermal_conductivity": {"method": "Calculated by the harmonic theory of Allen and Feldman, in r²SCAN+rVV10 without spin, by our plane-wave PAW DFT code. That relaxed the cell's atoms again at its volume, to 0.003 eV/Å, and found its force constants by perturbation theory, at 500 eV and the k-point (¼, ¼, ¼). They were interpolated to 4×4×4 wavevectors. The long-ranged forces of the Born charges are left out in this cell, where the filled and empty levels at that k-point, which may be a defect's, lie within 0.5 eV, and the levels there are smeared by 0.05 eV. A mode's diffusivity sums its couplings to the others by the heat flux, and we gave that sum's delta function a Gaussian's standard deviation of 1.1 meV, which is four spacings of the lower half of the modes. The modes have Bose–Einstein statistics, and the structure is frozen at every temperature. Anharmonicity, the long free paths of sound waves, any electrons' heat and a film's interfaces are left out.", "known_error": "It failed its check, and can read far too low. For 17 films of silicon nitride, silicon and carbon at room temperature, it gave a median 0.7 of the measured value, and 0.4 to 1.0 for eight in ten. It told them apart no better than one constant does. Hydrogenated silicon came out at a third of the measured value, and a bulk diamond-like carbon at under a tenth. Three carbon films read 0.8 to 1.5 at room temperature, and 0.4 to 0.9 at 100 K.", "cautions": ["Some of these results are doubtful; see the notes after them."], "at_300_k_w_per_m_k": 0.693, "along_x_y_and_z_at_300_k_w_per_m_k": [0.702, 0.597, 0.781], "by_temperature_w_per_m_k": {"100 K": 0.423, "150 K": 0.549, "200 K": 0.622, "250 K": 0.666, "300 K": 0.693, "400 K": 0.724, "500 K": 0.74, "600 K": 0.748}, "notes_on_the_results": {"cautions": ["In this cell, halving or doubling the Gaussian changes the value at 100 K by 14%."]}}, "run_times": ["r²SCAN+rVV10 relaxation, perturbation theory and Allen–Feldman sums in our DFT code (112 atoms): 1,986 s on 16 vCPUs (AMD EPYC)."]}